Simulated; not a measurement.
{"film": "amorphous In–Ga–Zn oxide (In:Ga:Zn = 2:1:2)", "defect": "one H in an oxygen vacancy", "method": "Plane-wave PAW DFT in VASP 6.6.1, with the potentials In_d, Ga_d_GW, Zn, O and H, at 450 eV, in a periodic amorphous cell of about 72 metal atoms, made self-consistent at the one k-point (¼, ¼, ¼). Each run begins with a rough one in PBEsol, which in a charged cell gives a BRMIX warning, as it starts from neutral atoms. Every run is a single point at a structure that r²SCAN relaxed in our DFT code, in a cell that a learned potential had quenched. A defect's structure is a minimum from a search about one site. It needn't be the lowest there, nor its charge the stable one. The cell has one defect for about 100 O, and a uniform background cancels any charge. Its O are matched to the perfect film's by the least movement, which also names any vacant site, and a distance from the defect is from the nearest of that site and its H. r²SCAN and LAK are meta-GGAs, and HSE06 is a screened hybrid. A quadrupole coupling, as NMR sees it, is C_Q = eQV_zz/h, where V_zz is the largest principal value in size of the electric field gradient at the nucleus, with the atoms at rest and no spin. η is that tensor's asymmetry, from 0 to 1, and near 1 the sign of C_Q means little. Q is 2.85783 for ²H, −25.58 for ¹⁷O, 772 for ¹¹⁵In, 107 for ⁷¹Ga and 122 for ⁶⁷Zn, in mb (Pyykkö, Mol. Phys. 116, 1328, 2018), the last good to 8%. The cores are frozen, so their polarisation is left out. The atoms described are any H, any hydroxyl's O, the nearest metal to any H on metal and, where electrons are trapped, the nearby metal or pair of metals whose spheres gain most s electrons in r²SCAN. Beside an H, those must also match the metals that hold the electrons in our DFT code. If that leaves no O or no metal, the most changed one is added, which is that within 4 Å whose 1s level the defect moves most, up or down. In, Ga and Zn count as bonded to O within 2.65, 2.35 and 2.5 Å, and to H within 2.45, 2.2 and 2.25, and H to O within 1.3.", "film's_making": "The film is modelled by 7 cubic, periodic and stoichiometric cells of 161 atoms, with no surface and no hydrogen of their own. A learned potential cooled each from a melt, at 10 K/ps from 1,900 to 700 K, at no pressure. 1 more of this film's cells was dropped for beginning to crystallise. r²SCAN relaxed the cells to zero pressure, though a cube keeps a shear stress of about 1 GPa, and aged them: it put a vacancy (neutral, and +2) or a proton at each O, or a hydride beside each metal atom, relaxed, undid that and relaxed again, and kept any form that was over 0.04 eV lower with no O–O or metal–metal bond. A wider search can still find lower ones. A sputtered or ALD film isn't made so, and its structure may differ.", "known_errors": "Against PySCF's r²SCAN with all electrons in 11 small molecules, the gradients at In, Ga and Zn were on average 10 to 12% too small with the usual potentials, and 2 to 4% with semicore ones, which free the next s and p shells. With either they were about 4% too small at O, and 3% too large at H. In four cells of amorphous InGaZnO₄, semicore potentials raised In's by 10%, Ga's by 9% and Zn's by 4%. No value here is corrected for that. In five defects' cells with the usual potentials, a cutoff of 600 eV or four k-points moved an element's in r²SCAN by under 1% on average. No larger cell was tried, and no second code has repeated a film.", "lab_check": "Against seven measured couplings of Zn, Ga and O in crystalline oxides and hydroxides, r²SCAN's median miss was 20%, which misses our bar of 15%, LAK's 20% and HSE06's 18%. r²SCAN's were 20 to 26% too small at three Ga, 43% at the one Zn, and up to 17% too large at three O. With semicore potentials, which we tried afterwards, its median miss was 18%. We found none at In or H, or in a film.", "series": "Quadrupole couplings: single H atoms in oxygen vacancies in amorphous In–Ga–Zn oxide (In:Ga:Zn = 2:1:2)", "cell": {"name": "cell 3, site 116, from a later search", "atoms_with_no_defect": "In28 Ga14 Zn28 O91", "side_Å": 12.62, "film's_density_g/cm³": 6.03}, "charge": "−1", "hydrogen_is": "H on metal", "metals_about_the_vacant_site_in_the_perfect_film": "In3Ga", "atoms_within_4_Å_of_the_defect_or_described_below,_by_their_numbers_in_this_cell,_xyz_in_Å": "the vacant site: 0.19 -1.40 -1.64; H 160: 0.00 0.00 0.00; Ga 41: -0.63 -1.26 -2.96; In 1: -0.47 -1.51 0.81; Zn 59: 1.21 0.93 1.25; In 21: 1.21 0.56 -1.95; O 119: -0.03 2.38 0.55; In 25: 1.70 -3.33 -1.43; O 120: 1.62 -1.19 1.68; O 124: 0.29 -3.42 0.12; O 105: -2.65 0.56 -0.07; O 79: 2.53 1.09 -0.36; O 101: -0.50 1.68 -2.33; O 87: -2.51 -0.81 -2.62; In 17: -1.78 2.31 -0.75; O 113: 2.45 -0.38 -3.41; O 70: -1.16 -2.73 -4.05; O 84: 1.74 -3.50 -3.42; O 132: -0.96 -1.27 2.79; O 107: -0.27 -0.07 -4.54; O 73: -2.34 -2.38 0.15; Ga 36: -3.10 -1.01 -0.82; O 82: 3.50 -2.40 -0.87; O 143: 1.12 0.91 3.24; Zn 69: 3.79 -1.61 -2.62; Zn 57: 3.31 -1.71 1.04; Zn 45: -1.07 -4.86 -0.41; Zn 66: -0.76 0.44 3.84", "about_this_form": ["A wider search in r²SCAN has since found a lower form at this site and charge.", "In r²SCAN this form's highest filled level lies over the conduction edge or within 0.3 eV of it, so in a larger cell the band may take its electrons.", "Its H is bonded as at charge +1, and metals nearby trap the two further electrons. Except in Ga-rich films with no In, such forms nearly always lie over their site's form at +1 in HSE06, even with the Fermi level at the conduction edge."], "nuclei": [{"nucleus": "²H of atom 160", "is": "an H on metal", "neighbours_(and_how_many_O_each_metal_has)": "In at 1.77 Å (4 O), Zn at 1.97 Å (4 O), In at 2.36 Å (4 O); nearest O at 2.45 and 2.62 Å", "C_Q_MHz": {"r²SCAN": 0.052, "LAK": 0.055, "HSE06": 0.053}, "η": {"r²SCAN": 0.38, "LAK": 0.38, "HSE06": 0.41}}, {"nucleus": "¹⁷O of atom 124", "is": "the most changed O within 4 Å", "neighbours_(and_how_many_O_each_metal_has)": "Zn at 2.05 Å (4 O), In at 2.10 Å (4 O), In at 2.15 Å (6 O), In at 2.17 Å (4 O)", "from_the_defect_Å": 2.68, "in_the_perfect_film": "Zn at 2.01 Å (4 O), In at 2.09 Å (6 O), In at 2.11 Å (5 O), In at 2.20 Å (6 O)", "moved_from_there_Å": 0.1, "in_the_perfect_film_in_r²SCAN": {"C_Q_MHz": -1.44, "η": 0.93}, "C_Q_MHz": {"r²SCAN": -1.67, "LAK": -1.58, "HSE06": -1.75}, "η": {"r²SCAN": 0.14, "LAK": 0.18, "HSE06": 0.12}}, {"nucleus": "¹¹⁵In of atom 1", "is": "the nearest metal to an H on metal", "neighbours": "O at 2.05, 2.17, 2.17 and 2.28 Å; H at 1.77 Å; nearest metal Zn at 2.99 Å", "from_the_defect_Å": 1.77, "in_the_perfect_film": "O at 2.08, 2.16, 2.19, 2.20, 2.20 and 2.31 Å; nearest metal Ga at 2.90 Å", "moved_from_there_Å": 0.36, "in_the_perfect_film_in_r²SCAN": {"C_Q_MHz": 120, "η": 0.19}, "C_Q_MHz": {"r²SCAN": -195, "LAK": -194, "HSE06": -205}, "η": {"r²SCAN": 0.97, "LAK": 0.97, "HSE06": 0.98}}, {"nucleus": "⁷¹Ga of atom 41", "is": "a metal with a share of the trapped electrons", "neighbours": "O at 1.91, 1.96 and 2.01 Å; nearest metal In at 2.78 Å", "from_the_defect_Å": 1.56, "in_the_perfect_film": "O at 1.82, 1.86, 1.87 and 1.90 Å; nearest metal In at 2.96 Å", "moved_from_there_Å": 0.33, "s_electrons_gained_in_r²SCAN": 0.15, "in_the_perfect_film_in_r²SCAN": {"C_Q_MHz": -11.8, "η": 0.68}, "C_Q_MHz": {"r²SCAN": -24.3, "LAK": -25.9, "HSE06": -25.3}, "η": {"r²SCAN": 0.22, "LAK": 0.2, "HSE06": 0.22}}, {"nucleus": "¹¹⁵In of atom 21", "is": "a metal with a share of the trapped electrons", "neighbours": "O at 2.08, 2.13, 2.13 and 2.32 Å; H at 2.36 Å; nearest metal Ga at 2.78 Å", "from_the_defect_Å": 2.23, "in_the_perfect_film": "O at 2.07, 2.08, 2.13, 2.17 and 2.51 Å; nearest metal Zn at 2.99 Å", "moved_from_there_Å": 0.34, "s_electrons_gained_in_r²SCAN": 0.04, "in_the_perfect_film_in_r²SCAN": {"C_Q_MHz": -219, "η": 0.92}, "C_Q_MHz": {"r²SCAN": 199, "LAK": 197, "HSE06": 207}, "η": {"r²SCAN": 0.65, "LAK": 0.63, "HSE06": 0.64}}], "other_atoms_within_4_Å": {"columns": "the atom (and its neighbours), its distance from the defect in Å, C_Q in MHz in the perfect film in r²SCAN, the same here in r²SCAN, LAK and HSE06, and η here in r²SCAN", "rows": ["Zn 59 (4 O and 1 H, was 4 O) 1.97 27.6 25.5 25.9 25.7 0.46", "O 119 (In2Zn) 2.45 4.90 4.52 4.03 4.89 0.41", "In 25 (4 O, was 5 O) 2.46 -199 -243 -241 -257 0.65", "O 120 (In2Zn2) 2.62 -3.80 2.24 2.11 2.41 0.30", "O 105 (InGaZn, was In2Ga) 2.71 5.73 -4.06 -3.79 -4.29 0.62", "O 79 (In3Zn) 2.78 -2.14 -2.14 -1.95 -2.33 0.30", "O 101 (In3) 2.91 5.69 6.02 5.54 6.30 0.14", "O 87 (Ga2Zn2) 2.93 2.46 2.75 2.59 2.82 0.12", "In 17 (6 O) 3.01 -85 -101 -99 -105 0.54", "O 113 (In2Zn2) 3.05 -1.48 1.37 1.25 1.33 0.86", "O 70 (In2GaZn) 3.06 3.05 2.81 2.71 2.90 0.17", "O 84 (In3) 3.16 5.49 5.68 5.20 6.00 0.76", "O 132 (In2Zn) 3.21 4.57 4.44 4.01 4.73 0.33", "O 107 (In2GaZn) 3.22 -3.73 2.98 2.86 3.15 0.88", "O 73 (InGaZn) 3.25 4.29 5.07 4.71 5.31 0.18", "Ga 36 (4 O) 3.36 26.5 15.6 15.6 16.2 0.54", "O 82 (In2Zn2) 3.54 2.37 2.29 2.18 -2.37 0.96", "O 143 (InZn3) 3.55 -3.55 -2.44 2.32 -2.60 1.00", "Zn 69 (4 O) 3.74 19.8 16.2 16.6 16.5 0.50", "Zn 57 (4 O) 3.86 -13.8 21.6 22.0 22.2 0.87", "Zn 45 (4 O) 3.88 18.2 17.6 18.0 18.0 0.82", "Zn 66 (4 O) 3.94 -23.8 -23.4 -23.5 -24.7 0.33"]}, "run_times": ["r²SCAN ground state, with core levels and field gradients, in VASP, 2 runs (161 atoms): 532 to 564 s each on 16 vCPUs (AMD EPYC, Intel Xeon).", "LAK ground state, with core levels and field gradients, in VASP (161 atoms): 671 s on 16 vCPUs (AMD EPYC).", "HSE06 ground state, with core levels and field gradients, in VASP (161 atoms): 2,498 s on 16 vCPUs (Intel Xeon)."]}